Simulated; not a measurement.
{"formula": "Cs(C2HO4)(C2H2O4)·2H2O", "space_group": "P-1", "property": "orbital make-up of the electronic states", "method": {"name": "r²SCAN+rVV10, with Löwdin's projections of the states", "program": "our DFT code", "known_error": "In our tests on 61 crystals, our DFT code and VASP agreed within 0.05 eV on a centre and 1 point on a share nine times in ten, but another choice of orbitals often changes a share by 10 to 60% of itself, and typically moves a centre by 0.1 eV, or by 0.3 for an early metal's d and 0.7 for a metal's p."}, "notes": ["Our DFT code projects the states on free atoms' orbitals, made orthogonal by Löwdin's method, and our own script averages over energy, so counts and shares are approximate.", "A shell's centre is the mean energy of the middle 80% of its filled states, over all its element's atoms, and its marks are the means around their 10% and 90% points. Its count includes its share of the bonds, so a formally empty shell has one too.", "Energies are from the valence-band top, and states are counted down to −12 eV, or −17 for Cs 5p. A shell may have gaps between its marks, so its centre is a mean and needn't be a level. Weight in a distant band can pull a mark far out, and the centre too.", "The shares of the highest filled and the lowest empty state are means over any states that are degenerate with them. Those within 0.3 eV can differ, since a flatter band nearby can outweigh that state.", "The rest of the states lies in shells that aren't named, such as most elements' outer s, or in no orbital, as between the atoms. Most metals' empty p shells aren't projected on, so their neighbours' counts and shares take in part of that weight.", "The empty d shell of Cs isn't projected on, so the other atoms' shares take in part of that weight.", "These states are calculated without spin–orbit coupling, which would split Cs 5p.", "The remaining notes are on the crystal's structure and ground state.", "The gap in r²SCAN+rVV10 is typically 20 to 30% too narrow, by our tests."], "caution": "Some of these results are doubtful; see the notes after them.", "values": {"filled_shells": {"Cs 5p": {"electrons_per_atom": 6.0, "centre_eV": -5.36, "lower_mark_eV": -6.5, "upper_mark_eV": -4.1}, "H 1s": {"electrons_per_atom": 0.4, "centre_eV": -7.45, "lower_mark_eV": -10.5, "upper_mark_eV": -4.0}, "C 2p": {"electrons_per_atom": 1.9, "centre_eV": -6.36, "lower_mark_eV": -11.3, "upper_mark_eV": -3.1}, "O 2p": {"electrons_per_atom": 4.8, "centre_eV": -3.6, "lower_mark_eV": -7.8, "upper_mark_eV": -0.7}}, "shares_within_0.3_eV_of_the_valence_band_top_percent": {"O 2p": 89, "C 2p": 5, "H 1s": 1, "the rest": 6}, "shares_within_0.3_eV_of_the_conduction_band_bottom_percent": {"C 2p": 48, "O 2p": 48, "the rest": 4}, "shares_of_the_highest_filled_state_percent": {"O 2p": 86, "C 2p": 7, "the rest": 7}, "shares_of_the_lowest_empty_state_percent": {"C 2p": 49, "O 2p": 48, "the rest": 4}}, "structure": {"cell": {"a": 5.985, "b": 7.366, "c": 10.593, "alpha": 95.98, "beta": 99.09, "gamma": 92.56}, "sites": [["Cs", "2i", 0.1682, 0.1547, 0.2831], ["H", "2i", 0.0787, 0.3109, 0.9206], ["H", "2i", 0.1483, 0.7943, 0.0673], ["H", "2i", 0.159, 0.6533, 0.2477], ["H", "2i", 0.2469, 0.213, 0.616], ["H", "2i", 0.273, 0.0015, 0.5799], ["H", "2i", 0.3291, 0.575, 0.7696], ["H", "2i", 0.3606, 0.0808, 0.765], ["C", "2i", 0.2577, 0.6825, 0.4342], ["C", "2i", 0.2762, 0.5755, 0.5537], ["C", "2i", 0.4102, 0.994, 0.9391], ["C", "2i", 0.4963, 0.4505, 0.0603], ["O", "2i", 0.0658, 0.7404, 0.1281], ["O", "2i", 0.193, 0.5799, 0.3254], ["O", "2i", 0.228, 0.9094, 0.9324], ["O", "2i", 0.2264, 0.0912, 0.6445], ["O", "2i", 0.2577, 0.4057, 0.5352], ["O", "2i", 0.3019, 0.8475, 0.4451], ["O", "2i", 0.3107, 0.6754, 0.66], ["O", "2i", 0.3295, 0.5026, 0.8512], ["O", "2i", 0.3394, 0.3409, 0.0656], ["O", "2i", 0.4795, 0.0811, 0.851]], "relaxed_in": "r²SCAN+rVV10", "starting_structure": "a measured one from the Crystallography Open Database"}, "ground_state": {"method": "r²SCAN+rVV10", "program": "our DFT code", "energy_above_hull_meV_per_atom": 53, "magnetic_order": "none"}, "notes_on_the_results": {"notes": ["What a shell has below the lowest energy that is counted, as in the 2s bands of N, O and F, is left out, so its count can be short. That limit may run through a band here, so the marks and centres of H 1s and C 2p may depend on it.", "The highest energy at which Cs 5p holds most of the states is −5.06 eV, with no empty range between that and the next filled states.", "The remaining notes are on the crystal's structure and ground state.", "Its volume ends 7% smaller than in the measured structure from which it began."]}, "run_times": {"this_property": ["Our DFT code, r²SCAN+rVV10 single point with density of states (44 atoms, 60 k-points, 480-point k-mesh for the density of states): 1.8 min on 16 vCPUs (AMD EPYC)."]}}